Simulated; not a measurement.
{"formula": "Nb4CrSi3", "space_group": "I4/mcm", "property": "relaxed structure and formation energy", "method": {"name": "r²SCAN", "program": "dft", "known_error": "On magnetic metals in our tests, it missed measured formation enthalpies by 0.08 eV per atom and volumes by 2% on average."}, "notes": ["A learned potential took the relaxation's first steps, and DFT finished it. No distortion of lower symmetry was looked for, except any that an order of spins or orbitals brings, so the crystal may be unstable against one.", "The hull is built from a list of measured and predicted phases of these elements, in the same method. Most of those were relaxed by a learned potential and then loosely by DFT, which in a few left the potential's cell as it was.", "In our tests the cohesive energies of 22 transition metals missed by 0.4 eV per atom on average, and a compound carries its elements' errors in proportion.", "The states at the Fermi level are averaged over about 0.1 eV.", "A label such as Si1 counts that element's sites, in the structure's order.", "The formation energy is relative to bcc Nb, antiferromagnetic bcc Cr and diamond Si.", "Our list of phases has no other structure of this formula, so none was compared.", "r²SCAN puts the magnetic metals Cr, Fe and Co too low in energy beside many of their compounds, so one that has been made can seem unstable, most of all where that element is among its competing phases. In our tests, the formation energies of CoSb, Co₂P, Zr₂Co, HfCo₂, FeGe, FeSi and Cr₃Si lay about 0.1 to 0.2 eV per atom above measured ones, but those of Pt's alloys with Cr or Fe (CrPt₃, FePt, FePt₃ and Fe₃Pt) lay about as far below.", "r²SCAN can give a metal moments that are too large, or that the real one lacks, and can choose the wrong order."], "values": {"formation_energy_eV_per_atom": -0.637, "energy_above_hull_meV_per_atom": 0, "cohesive_energy_eV_per_atom": 6.04, "band_gap_eV": 0.0, "states_at_fermi_level_per_eV_per_atom": 0.4, "unenhanced_sommerfeld_coefficient_mJ_per_K2_per_mol_of_atoms": 0.95, "density_g_per_cm3": 6.89, "volume_Å3_per_atom": 15.31, "magnetic_order": "antiferromagnetic", "kind_of_order_is_decided_in_this_method": true, "net_moment_μB_per_formula_unit": 0.0, "dimensions_of_bonding": 3, "is_polar": false, "nearest_neighbours_Å": {"Cr–Cr": 2.47, "Si–Si": 2.47, "Cr–Si": 2.53, "Nb–Si": 2.63}, "neighbours": {"Nb": "6 Si at 2.63 to 2.87 Å, 7 Nb at 2.83 to 3.28 Å and 2 Cr at 3.17 Å", "Cr": "2 Cr at 2.47 Å, 4 Si at 2.53 Å and 8 Nb at 3.17 Å", "Si1": "2 Si at 2.47 Å and 8 Nb at 2.63 Å", "Si2": "2 Cr at 2.53 Å and 8 Nb (2 at 2.67, 2 at 2.69 and 4 at 2.87 Å)"}, "lowest_mixture_of_other_formulas": [{"formula": "Nb5Si3", "space_group": "I4/mcm", "share_of_atoms": 0.757, "formation_energy_eV_per_atom": -0.738, "structure_is_from": "the Materials Project"}, {"formula": "Nb2Cr4Si5", "space_group": "Ibam", "share_of_atoms": 0.149, "formation_energy_eV_per_atom": -0.41, "structure_is_from": "the Materials Project"}, {"formula": "Cr3Si", "space_group": "Pm-3n", "share_of_atoms": 0.095, "formation_energy_eV_per_atom": -0.161, "structure_is_from": "the Materials Project"}], "energy_above_that_mixture_meV_per_atom": -2}, "structure": {"cell": {"a": 9.96, "c": 4.938}, "sites": [["Nb", "16k", 0.0808, 0.2186, 0], ["Cr", "4b", 0, 0.5, 0.25], ["Si", "4a", 0, 0, 0.25], ["Si", "8h", 0.1566, 0.6566, 0]], "relaxed_in": "r²SCAN", "before_relaxation": {"source": "a calculated one from the Materials Project", "space_group": "I4/mcm", "cell": {"a": 9.946, "c": 4.95}, "sites": [["Nb", "16k", 0.0805, 0.2207, 0], ["Cr", "4b", 0, 0.5, 0.25], ["Si", "4a", 0, 0, 0.25], ["Si", "8h", 0.154, 0.654, 0]]}}, "notes_on_the_results": {"notes": ["The relaxed crystal is itself among the listed phases, one from the Materials Project, and the Materials Project or the COD lists a sample in its space group."]}, "run_times": {"relaxation_and_ground_state": ["r²SCAN single point, 17 runs: from 9 s (16 atoms, 180 k-points, light settings) to 4.9 min (32 atoms, 96 k-points, spin-polarised, light settings) on 4 vCPUs, summing to 25 min.", "r²SCAN single point, 2 runs (32 atoms, 96 k-points, spin-polarised, light settings): 10 to 11 s each on one H100 GPU.", "r²SCAN single point, 4 runs (32 atoms, spin-polarised): from 13 s to 54 s (both of those: 90 k-points, light settings) on 16 vCPUs (AMD EPYC), summing to 2.2 min.", "r²SCAN relaxation, 3 runs (spin-polarised): from 2.6 min (16 atoms, 160 k-points, 5 steps) to 9.9 min (32 atoms, 80 k-points, 7 steps) on 4 vCPUs, summing to 16 min.", "r²SCAN relaxation, 3 runs (spin-polarised): from 73 s (16 atoms, 160 k-points, 5 steps) to 8.0 min (16 atoms, 160 k-points, 7 steps) on 16 vCPUs (AMD EPYC), summing to 16 min.", "r²SCAN relaxation (32 atoms, 80 k-points, spin-polarised, 6 steps): 26 s on one H100 GPU.", "r²SCAN relaxation, with its SCF unconverged (16 atoms, 160 k-points, spin-polarised): 12 s on one H100 GPU.", "r²SCAN single point with band energies (32 atoms, 180 k-points, bands at 72 k-points, spin-polarised): 88 s on 16 vCPUs (AMD EPYC).", "Together these used 8.0 vCPU-hours and 59 s of an H100."]}}